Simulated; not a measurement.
{"formula": "NaPbCuO4", "space_group": "Imma", "property": "effective masses", "method": {"name": "r²SCAN without spin–orbit coupling or phonons, as the bare bands' conductivity masses, averaged over each edge's carriers at 300 K", "program": "The DFT code and BoltzTraP2 26.3.1"}, "notes": ["A carrier's mass is the harmonic mean over directions.", "The distance to the next band is the least at one k-point, among the states within 0.1 eV of the edge.", "Values are capped at 50 mₑ. A heavier mass is only rough, and the interpolation's noise can make it far too light.", "Coordinates of k are in the reciprocal axes of the conventional cell."], "caution": "Some of these results are doubtful; see the notes after them.", "structure": {"cell": {"a": 5.676, "b": 6.446, "c": 10.373}, "sites": [["Na", "4e", 0, 0.25, 0.6655], ["Pb", "4a", 0, 0, 0], ["Cu", "4c", 0.25, 0.25, 0.25], ["O", "8h", 0, 0.0645, 0.2264], ["O", "8i", 0.2426, 0.25, 0.9893]], "relaxed_in": "r²SCAN", "starting_structure": "a calculated one from the Alexandria database"}, "values": {"electron_mass_mₑ": 3.7, "electron_masses_by_direction_mₑ": {"along a": 1.4, "along b": 13, "along c": 23}, "electron_density_of_states_mass_mₑ": 13, "effective_density_of_conduction_states_at_300_K_per_cm3": 1.2e+21, "conduction_bottom_at": "near k = (0.44, 0.38, 0.69)", "distance_to_the_next_conduction_band_eV": 0.0, "hole_mass_mₑ": 1.5, "hole_masses_by_direction_mₑ": {"along a": 0.65, "along b": 2.5, "along c": "over 50"}, "hole_density_of_states_mass_mₑ": 3.6, "effective_density_of_valence_states_at_300_K_per_cm3": 1.7e+20, "valence_top_at": "Γ", "distance_to_the_next_valence_band_eV": 0.35}, "ground_state": {"method": "r²SCAN", "program": "dft", "energy_above_hull_meV_per_atom": 91, "magnetic_order": "none"}, "notes_on_the_results": {"notes": ["The conduction band comes within 0.02 eV of its bottom at a point near k = (0.43, 0.5, 0.5) too.", "Holes, whose edge lies at Γ: 0.65 mₑ along a, 2.45 along b and 100 along c, with a harmonic mean of 1.53. Their density-of-states mass, with all bands and valleys, is 3.56 mₑ. At the edge's own wavevector, the next band lies 0.44 eV lower. Among the states within 0.1 eV of the edge, that vertical distance falls to about 0.35 eV.", "The gap of these bands, 0.35 eV, is well under HSE06's with spin–orbit coupling, 1.42, but HSE06 can overstate the gaps of such compounds, so either may be the nearer.", "The remaining notes are on the crystal's structure and ground state.", "In r²SCAN, a gap as narrow as this crystal's is often half the real one, or less."], "on_the_method": {"known_error": "We have no test on bands as narrow as its electrons', whose masses depend strongly on the functional, and whose real carriers often hop as small polarons."}}, "run_times": {"this_property": ["r²SCAN single point with band energies, 2 runs (14 atoms, 128 k-points): 5 s (bands at 1 k-point) and 8 s (bands at 54 k-points) on 4 vCPUs (AMD EPYC).", "r²SCAN single point with band energies, 5 runs (14 atoms, 128 k-points): from 7 s (bands at 257 k-points) to 11 s (bands at 320 k-points) on 16 vCPUs (AMD EPYC), summing to 44 s.", "BoltzTraP2, band interpolation and Boltzmann transport (14 atoms, 4 bands, 756 irreducible k-points): 30 s on 4 vCPUs (AMD EPYC).", "Together these used 15 vCPU-minutes."]}}